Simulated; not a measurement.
{"material": "amorphous SiO₂/largely crystalline HfO₂ with an oxide layer of 75% Ce and 25% Nb", "family": "dipole layers between amorphous silica and largely crystalline hafnia", "design": {"dopant": "Nb", "codopant": "Ce", "share": 75}, "added_cations_1e14_per_cm2": {"Ce": 5.44, "Nb": 1.81}, "method": "Learned potentials made this structure. NEP89 quenched the two films, and PET-MAD relaxed them, and then, with every mass set to 25 u, melted the middle of the stack at 5000 K, held it at 3200 K for 4.5 ps, cooled it to 1400 K in 9 ps and then to 100 K, and relaxed it. r²SCAN at 500 eV (PAW, Γ point, dipole correction) then relaxed it for up to 12 steps, towards 0.12 eV/Å. Atoms tagged 0 stayed where the potentials put them, and those tagged 2 moved as one body. The undoped stacks' and crystalline oxides' values were calculated beforehand in the DFT code, with the same PAW files. A threshold shift is the vacuum step of a blank, which is the same stack with a layer of HfO₂, less this stack's.", "check_against_measurements": "This method missed its check: for six elements, differences between mean shifts were 0.32 V off, where 0.25 was allowed and predicting no change gives 0.44. That supports a large change's direction, and not its size. The other quantities are unchecked. No measured shift was compared for Ce. No measured shift was compared for Nb.", "limits": "There is no silicon channel, gate metal or fixed charge, and the layer was put at the interface by hand. The potentials have no explicit long-range electrostatics. PET-MAD's energies favour large dipoles more than r²SCAN's do, so it probably exaggerates differences between layers. The slab's free faces can set its gap. The melt's height is fixed by an assumed volume for each oxide, which the added thickness mostly repeats.", "note": "This is one small glass. Its step scatters from glass to glass by 0.6 to 1.2 V, depending on the layer, so only the mean of many is a prediction. A state's shares are as the DFT code divides it among the atoms, and another division would give other shares.", "zero_of_the_shifts": "The blank only adds HfO₂ to HfO₂, which should shift nothing, yet its vacuum step lies 0.26 ± 0.05 V from that of the stack with no layer, for an unknown cause. So the zero of these shifts is unsure by about that much, and those from the blank were mostly more negative than the measured ones.", "threshold_shift_of_all_cells_V": {"mean": -0.548, "standard_error": 0.058, "cells": 121, "mean_from_the_stack_with_no_layer": -0.285}, "left_out_of_the_mean_because": "the gap was under 0.2 eV", "r2SCAN": {"vacuum_step_hafnia_less_silica_eV": -2.054, "slab_gap_eV": 0.101, "highest_filled_state_shares": {"O": 0.94, "Si": 0.05, "Hf": 0.0, "Nb": 0.0, "Ce": 0.0}, "lowest_empty_state_shares": {"O": 0.04, "Si": 0.0, "Hf": 0.0, "Nb": 0.0, "Ce": 0.96}, "threshold_shift_V": 0.461, "largest_force_left_eV_per_angstrom": 0.087, "dopants": {"Ce": {"effective_coordination_number": 5.29, "oxygen_bond_angstrom": 2.23, "share_of_its_oxygens_on_Si": 0.3, "share_of_its_oxygens_on_Hf": 0.63}, "Nb": {"effective_coordination_number": 4.76, "oxygen_bond_angstrom": 1.939, "share_of_its_oxygens_on_Si": 0.18, "share_of_its_oxygens_on_Hf": 0.73}}, "Si_O_Si_bridges": 42, "oxygens_on_one_Si": 14, "O_O_bonds": 0}, "structure_from_the_learned_potentials": {"cell_angstrom": [10.5, 10.5, 30.0], "elements": "O O O Si O O Si O O Si Si Si O O Si Si O Si O Si O Si Si Si O O Si O Si O O O Si Si O O Si O O Si O O Si O O O O O O O O O O Si O Si Si O O Si O O O O O O O O Si O O O O O O O Hf Hf Hf Hf Hf Hf O Hf O Hf O O O O Hf O Hf O O O Hf O O Hf O O O O O O Hf Hf O O O O Hf Hf O O O O O O O O O O Hf O O O O O Hf Hf Hf Hf O Hf O Hf O O O O O Hf O Nb O Nb O O O O O Ce O O O O Ce O O O O Ce O Ce Ce Ce O", "tags": "1001000010000011101111011111001000101000010000101111001100011000011101012112222121111112122211222211221111112121212121112122212122112222121212211111111111111111111111111", "positions_angstrom": [[5.4, 9.084, 17.643], [1.394, 6.51, 7.687], [8.62, 4.161, 5.43], [10.067, 7.533, 11.365], [8.257, 10.079, 8.97], [5.277, 7.773, 5.902], [3.845, 8.242, 6.47], [9.301, 0.424, 6.868], [9.358, 4.484, 14.852], [4.896, 7.31, 9.18], [1.675, 0.043, 9.055], [8.517, 4.153, 8.558], [9.757, 8.275, 7.601], [2.667, 0.768, 8.018], [7.66, 0.718, 10.045], [9.24, 3.141, 11.031], [6.82, 4.267, 14.06], [6.628, 7.547, 6.756], [4.318, 5.856, 9.452], [3.247, 1.088, 11.275], [4.862, 8.106, 10.585], [1.244, 3.156, 17.519], [4.367, 3.67, 6.472], [4.947, 7.449, 12.102], [8.476, 9.564, 13.049], [2.401, 2.191, 12.094], [1.753, 3.651, 11.856], [2.78, 4.537, 10.996], [2.022, 5.938, 6.305], [6.277, 7.185, 8.322], [6.926, 10.184, 11.087], [3.202, 4.806, 6.338], [3.911, 0.792, 7.008], [8.727, 9.536, 7.519], [6.694, 1.875, 9.534], [3.847, 7.892, 8.073], [7.514, 8.934, 11.917], [3.892, 2.138, 6.05], [4.679, 3.568, 8.062], [0.535, 7.675, 8.408], [0.061, 2.708, 6.599], [0.351, 3.428, 11.051], [7.195, 4.681, 6.1], [7.486, 8.92, 6.688], [1.434, 8.998, 8.652], [0.747, 5.16, 5.588], [6.368, 8.034, 12.636], [3.81, 9.864, 6.227], [9.968, 6.491, 12.698], [8.82, 1.552, 10.908], [4.9, 5.829, 11.969], [3.786, 0.142, 12.48], [7.202, 4.192, 7.638], [10.064, 4.243, 6.249], [8.774, 3.514, 12.508], [4.369, 4.853, 10.716], [5.148, 2.332, 8.99], [7.341, 6.294, 6.039], [0.371, 0.977, 8.854], [8.276, 3.6, 13.98], [2.114, 0.058, 10.616], [2.702, 7.331, 5.715], [9.688, 4.899, 7.701], [8.979, 2.593, 8.674], [5.714, 4.137, 5.622], [0.116, 7.08, 9.898], [4.079, 1.592, 10.063], [8.535, 4.383, 10.152], [9.943, 1.676, 7.723], [5.282, 3.618, 10.397], [5.21, 1.019, 8.004], [3.788, 7.935, 13.137], [9.944, 0.863, 24.57], [9.771, 0.776, 16.778], [2.938, 4.481, 20.884], [1.195, 3.256, 22.554], [2.947, 4.674, 23.036], [1.195, 2.011, 24.142], [8.201, 7.256, 24.145], [9.899, 0.136, 19.027], [6.447, 4.675, 23.035], [6.531, 5.664, 19.196], [4.021, 5.953, 15.227], [8.037, 8.308, 20.495], [8.542, 6.565, 19.596], [8.204, 2.888, 20.487], [4.691, 4.777, 19.051], [8.206, 8.505, 22.563], [6.211, 6.325, 17.098], [1.196, 5.784, 22.755], [9.948, 9.92, 23.048], [1.198, 8.505, 22.562], [9.932, 5.246, 18.957], [1.244, 3.967, 19.147], [9.951, 8.552, 24.525], [2.946, 8.554, 24.518], [8.196, 2.009, 24.14], [2.944, 3.306, 24.51], [4.303, 3.419, 15.346], [2.756, 5.448, 18.982], [9.945, 3.305, 24.516], [4.696, 0.535, 22.751], [9.677, 6.504, 17.223], [2.307, 8.88, 15.838], [6.645, 9.802, 20.886], [8.233, 9.335, 18.67], [1.021, 7.582, 17.053], [1.537, 0.415, 16.431], [4.698, 5.788, 22.747], [0.762, 9.475, 17.891], [6.444, 3.305, 24.506], [6.244, 7.382, 19.969], [2.944, 9.922, 23.044], [5.767, 4.979, 15.523], [2.951, 6.111, 24.564], [8.215, 1.431, 18.883], [8.198, 0.532, 22.756], [9.811, 4.347, 20.86], [6.336, 1.953, 20.525], [6.382, 1.081, 16.784], [2.946, 0.865, 24.566], [8.07, 4.116, 18.835], [1.194, 0.533, 22.757], [4.694, 3.262, 22.552], [6.446, 9.923, 23.044], [7.967, 6.649, 14.924], [6.448, 6.112, 24.563], [1.135, 6.072, 15.476], [8.202, 3.256, 22.554], [8.199, 5.785, 22.752], [2.47, 4.507, 15.129], [4.67, 3.129, 20.434], [4.695, 2.011, 24.136], [4.699, 7.258, 24.142], [9.947, 6.11, 24.568], [9.948, 4.671, 23.04], [8.281, 2.143, 14.738], [1.198, 7.257, 24.146], [4.589, 2.081, 18.533], [6.449, 8.554, 24.516], [10.095, 1.706, 20.442], [4.697, 8.51, 22.56], [6.444, 0.865, 24.564], [1.371, 2.64, 20.638], [3.033, 7.062, 17.678], [4.828, 2.065, 16.695], [1.674, 4.283, 13.358], [9.772, 6.371, 14.581], [3.113, 1.808, 20.705], [9.741, 9.565, 20.732], [2.494, 4.331, 17.287], [6.51, 4.45, 20.899], [1.537, 2.609, 15.96], [9.164, 10.45, 14.706], [0.892, 0.194, 14.532], [7.529, 9.419, 15.666], [10.192, 3.752, 17.417], [8.539, 7.993, 11.074], [4.317, 8.075, 16.258], [3.559, 0.734, 16.295], [1.009, 6.558, 18.981], [6.328, 3.617, 16.854], [1.312, 1.65, 18.277], [8.309, 2.598, 16.962], [0.607, 8.608, 12.012], [2.202, 9.412, 13.109], [7.943, 7.869, 16.835], [6.178, 0.169, 19.046], [10.066, 8.187, 15.437]]}, "structure_after_r2SCAN": {"cell_angstrom": [10.5, 10.5, 30.0], "elements": "O O O Si O O Si O O Si Si Si O O Si Si O Si O Si O Si Si Si O O Si O Si O O O Si Si O O Si O O Si O O Si O O O O O O O O O O Si O Si Si O O Si O O O O O O O O Si O O O O O O O Hf Hf Hf Hf Hf Hf O Hf O Hf O O O O Hf O Hf O O O Hf O O Hf O O O O O O Hf Hf O O O O Hf Hf O O O O O O O O O O Hf O O O O O Hf Hf Hf Hf O Hf O Hf O O O O O Hf O Nb O Nb O O O O O Ce O O O O Ce O O O O Ce O Ce Ce Ce O", "tags": "1001000010000011101111011111001000101000010000101111001100011000011101012112222121111112122211222211221111112121212121112122212122112222121212211111111111111111111111111", "positions_angstrom": [[5.192, 9.3, 17.596], [1.394, 6.51, 7.687], [8.62, 4.161, 5.43], [9.931, 7.538, 11.312], [8.257, 10.079, 8.97], [5.277, 7.773, 5.902], [3.845, 8.242, 6.47], [9.301, 0.424, 6.868], [9.146, 4.53, 14.813], [4.896, 7.31, 9.18], [1.675, 0.043, 9.055], [8.517, 4.153, 8.558], [9.757, 8.275, 7.601], [2.667, 0.768, 8.018], [7.632, 0.696, 10.036], [9.252, 3.102, 10.945], [6.719, 4.365, 13.767], [6.628, 7.547, 6.756], [4.335, 5.858, 9.448], [3.245, 1.116, 11.287], [4.818, 8.133, 10.563], [1.118, 3.35, 17.341], [4.367, 3.67, 6.472], [4.81, 7.468, 12.065], [8.398, 9.433, 13.005], [2.371, 2.212, 12.089], [1.72, 3.654, 11.75], [2.758, 4.502, 10.879], [2.022, 5.938, 6.305], [6.277, 7.185, 8.322], [6.864, 10.172, 11.072], [3.202, 4.806, 6.338], [3.911, 0.792, 7.008], [8.727, 9.536, 7.519], [6.69, 1.871, 9.533], [3.847, 7.892, 8.073], [7.392, 8.88, 11.872], [3.892, 2.138, 6.05], [4.679, 3.568, 8.062], [0.535, 7.675, 8.408], [0.061, 2.708, 6.599], [0.364, 3.37, 10.9], [7.195, 4.681, 6.1], [7.486, 8.92, 6.688], [1.434, 8.998, 8.652], [0.747, 5.16, 5.588], [6.229, 8.033, 12.645], [3.81, 9.864, 6.227], [9.817, 6.552, 12.697], [8.797, 1.513, 10.913], [4.773, 5.845, 11.982], [3.742, 0.171, 12.514], [7.202, 4.192, 7.638], [10.064, 4.243, 6.249], [8.927, 3.505, 12.465], [4.35, 4.842, 10.694], [5.148, 2.332, 8.99], [7.341, 6.294, 6.039], [0.371, 0.977, 8.854], [8.152, 3.666, 13.799], [2.115, 0.069, 10.627], [2.702, 7.331, 5.715], [9.688, 4.899, 7.701], [8.979, 2.593, 8.674], [5.714, 4.137, 5.622], [0.06, 7.07, 9.886], [4.077, 1.603, 10.073], [8.514, 4.378, 10.151], [9.943, 1.676, 7.723], [5.296, 3.626, 10.417], [5.21, 1.019, 8.004], [3.597, 7.984, 13.018], [9.77, 1.05, 24.377], [9.608, 0.989, 16.586], [2.76, 4.655, 20.697], [1.02, 3.443, 22.361], [2.773, 4.86, 22.842], [1.02, 2.198, 23.949], [8.026, 7.442, 23.952], [9.724, 0.348, 18.859], [6.272, 4.862, 22.842], [6.366, 5.862, 19.039], [4.006, 6.199, 15.1], [7.842, 8.515, 20.318], [8.362, 6.88, 19.152], [8.041, 3.098, 20.296], [4.522, 5.002, 18.878], [8.032, 8.692, 22.37], [6.05, 6.61, 17.001], [1.022, 5.971, 22.562], [9.773, 10.107, 22.855], [1.024, 8.692, 22.369], [9.764, 5.439, 18.739], [1.1, 4.178, 18.96], [9.776, 8.739, 24.332], [2.772, 8.741, 24.325], [8.022, 2.196, 23.947], [2.77, 3.493, 24.317], [4.23, 3.678, 15.122], [2.596, 5.652, 18.806], [9.771, 3.492, 24.322], [4.521, 0.722, 22.558], [9.596, 6.568, 16.912], [2.184, 9.072, 15.676], [6.463, 9.986, 20.672], [8.034, 9.58, 18.506], [0.903, 7.776, 16.868], [1.396, 0.627, 16.244], [4.523, 5.975, 22.554], [0.555, 9.656, 17.681], [6.269, 3.492, 24.313], [6.111, 7.453, 20.041], [2.77, 10.109, 22.851], [5.826, 5.294, 15.257], [2.776, 6.298, 24.37], [8.062, 1.66, 18.697], [8.024, 0.719, 22.563], [9.615, 4.596, 20.652], [6.169, 2.136, 20.33], [6.243, 1.32, 16.596], [2.771, 1.052, 24.373], [7.905, 4.333, 18.639], [1.019, 0.72, 22.564], [4.519, 3.448, 22.359], [6.271, 10.11, 22.85], [7.699, 6.647, 14.919], [6.273, 6.298, 24.37], [1.042, 6.267, 15.255], [8.027, 3.443, 22.361], [8.024, 5.972, 22.558], [2.418, 4.717, 14.948], [4.506, 3.337, 20.24], [4.52, 2.198, 23.943], [4.525, 7.445, 23.948], [9.772, 6.297, 24.374], [9.773, 4.858, 22.847], [8.053, 2.216, 14.569], [1.023, 7.444, 23.953], [4.464, 2.367, 18.298], [6.274, 8.74, 24.322], [9.934, 1.928, 20.264], [4.523, 8.697, 22.366], [6.269, 1.052, 24.371], [1.234, 2.839, 20.443], [2.892, 7.264, 17.5], [4.695, 2.32, 16.454], [1.608, 4.377, 13.21], [9.599, 6.432, 14.57], [2.968, 1.997, 20.486], [9.584, 9.764, 20.544], [2.35, 4.538, 17.095], [6.351, 4.605, 20.704], [1.416, 2.796, 15.786], [8.979, 10.581, 14.54], [0.719, 0.334, 14.389], [7.343, 9.551, 15.578], [10.063, 3.926, 17.25], [8.381, 7.921, 11.001], [4.206, 8.27, 16.125], [3.433, 0.968, 16.113], [0.838, 6.764, 18.764], [6.269, 3.892, 16.58], [1.168, 1.846, 18.106], [8.195, 2.81, 16.748], [0.427, 8.674, 11.921], [2.042, 9.49, 12.994], [7.847, 8.026, 16.763], [6.04, 0.436, 18.829], [9.858, 8.317, 15.279]]}, "run_times": ["melt and quench of 2 cells with the learned potential PET-MAD, 64 runs (169 atoms): 2,095 to 5,695 s each on 4 vCPUs (AMD EPYC, Intel Xeon).", "r²SCAN relaxation, 127 runs (169 atoms): 546 to 6,864 s each on 16 vCPUs (AMD EPYC, Intel Xeon).", "HSE06 single point, 4 runs (169 atoms): 672 to 1,962 s each on 16 vCPUs (AMD EPYC, Intel Xeon).", "r²SCAN relaxation, with no result as it passed its time limit: 21,604 s on 16 vCPUs (Intel Xeon)."]}